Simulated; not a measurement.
{"formula": "Li4Ba3As4", "space_group": "Immm", "property": "band gap under pressure", "method": {"name": "r²SCAN, from cells of slightly less and more volume with the shape and atoms relaxed, at 0 K", "program": "dft", "known_error": "In our tests of r²SCAN on nine mostly stiff crystals without moments, the gap's dE/d ln V was on average 1.0 eV from the measured one and its dE/dP 7 meV per GPa, though a soft crystal's error per GPa can be many times that."}, "caution": "Some of these results are doubtful; see the notes after them.", "values": {"gap_slope_with_pressure_meV_per_GPa": -22.5, "gap_slope_with_log_volume_eV": 0.86, "least_direct_gap_slope_with_log_volume_eV": 0.83, "hydrostatic_bulk_modulus_GPa": 38.4}, "structure": {"cell": {"a": 4.717, "b": 7.209, "c": 15.751}, "sites": [["Li", "8l", 0, 0.3051, 0.3216], ["Ba", "2a", 0, 0, 0], ["Ba", "4j", 0.5, 0, 0.3689], ["As", "4h", 0, 0.1724, 0.5], ["As", "4i", 0, 0, 0.2127]], "relaxed_in": "r²SCAN", "starting_structure": "a measured one from the Crystallography Open Database"}, "ground_state": {"method": "r²SCAN", "program": "dft", "energy_above_hull_meV_per_atom": 0, "band_gap_eV": 0.25, "magnetic_order": "none"}, "notes_on_the_results": {"notes": ["With 1% less and more volume (steps of 0.01 in ln V), and the shape and atoms relaxed, the pressure changes by +0.39 and −0.38 GPa, which is a bulk modulus of 38.4 GPa. Each 1% of volume changes a by 0.18%, b by 0.43% and c by 0.38%.", "The r²SCAN gap changes by −9 meV when squeezed and by +8 meV when stretched, so dE/d ln V is 0.86 eV and dE/dP is −22.5 meV per GPa.", "The least direct gap changes by −9 meV when squeezed and by +8 meV when stretched, so its dE/d ln V is 0.83 eV and its dE/dP is −21.5 meV per GPa.", "A slope of under 1 eV in the volume is within the method's error, so even its sign is unsure.", "The remaining notes are on the crystal's structure and ground state.", "In r²SCAN, a gap as narrow as this crystal's is often half the real one, or less."]}, "run_times": {"this_property": ["r²SCAN relaxation in a fixed cell, 8 runs (11 atoms, 135 k-points): from 6 s (1 step) to 28 s (4 steps) on 16 vCPUs, summing to 96 s.", "r²SCAN single point with band energies, 3 runs (11 atoms, 96 k-points, bands at 111 k-points): 9 to 10 s each on 16 vCPUs (AMD EPYC), summing to 28 s.", "Together these used 33 vCPU-minutes."]}}